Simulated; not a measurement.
{"formula": "C22H20N2O8", "space_group": "P-1", "property": "band gap", "method": {"name": "HSE06, without phonons or spin–orbit coupling, but for the values that name the coupling", "program": "dft", "known_error": "In our tests on crystals of molecules or rare-gas atoms, HSE06's gap was 2 to 4.6 eV narrower than our G₀W₀'s and 3.8 narrower than one measured band gap, though 0.3 above one edge of absorption."}, "notes": ["Coordinates of k are in the reciprocal axes of the conventional cell."], "structure": {"cell": {"a": 6.139, "b": 7.41, "c": 11.123, "alpha": 90.72, "beta": 82.15, "gamma": 70.05}, "sites": [["C", "2i", 0.0077, 0.333, 0.1711], ["C", "2i", 0.0191, 0.1506, 0.8736], ["C", "2i", 0.0724, 0.7414, 0.2206], ["C", "2i", 0.0741, 0.7227, 0.713], ["C", "2i", 0.0697, 0.2453, 0.6684], ["C", "2i", 0.2258, 0.5377, 0.8421], ["C", "2i", 0.2519, 0.0286, 0.8572], ["C", "2i", 0.3017, 0.121, 0.6509], ["C", "2i", 0.3122, 0.5876, 0.7195], ["C", "2i", 0.392, 0.0125, 0.746], ["C", "2i", 0.457, 0.1025, 0.5308], ["H", "2i", 0.0003, 0.3326, 0.5953], ["H", "2i", 0.0915, 0.8354, 0.0396], ["H", "2i", 0.2292, 0.3566, 0.0323], ["H", "2i", 0.2529, 0.6448, 0.2069], ["H", "2i", 0.2218, 0.8477, 0.5288], ["H", "2i", 0.2335, 0.9467, 0.3951], ["H", "2i", 0.3277, 0.9473, 0.9308], ["H", "2i", 0.3658, 0.2057, 0.4692], ["H", "2i", 0.3885, 0.711, 0.4066], ["H", "2i", 0.4275, 0.0844, 0.2656], ["O", "2i", 0.0128, 0.1684, 0.3663], ["O", "2i", 0.2161, 0.284, 0.1098], ["O", "2i", 0.3197, 0.4303, 0.9188], ["O", "2i", 0.4979, 0.5344, 0.648], ["N", "2i", 0.3336, 0.8483, 0.4489]], "relaxed_in": "r²SCAN+rVV10", "starting_structure": "a measured one from the Crystallography Open Database"}, "values": {"band_gap_eV": 4.12, "gap_type": "indirect", "valence_top_at": "zone-boundary point k = (0, 0.5, 0)", "conduction_bottom_at": "zone-boundary point k = (0.5, 0.5, 0.5)", "least_direct_gap_eV": 4.18, "least_direct_gap_at": "zone-boundary point k = (0.5, 0.5, 0)", "band_gap_with_spin_orbit_eV": 4.12}, "ground_state": {"method": "r²SCAN+rVV10", "program": "dft", "energy_above_hull_meV_per_atom": 243, "band_gap_eV": 3.07, "magnetic_order": "none"}, "notes_on_the_results": {"notes": ["Spin–orbit coupling doesn't change the gap in r²SCAN on this structure, and so is taken not to change HSE06's.", "The remaining notes are on the crystal's structure and ground state.", "Its volume ends 6% smaller than in the measured structure from which it began. The calculation leaves out thermal and zero-point expansion."]}, "run_times": {"this_property": ["HSE06 single point with band energies (52 atoms, 12 k-points, bands at 7 k-points): 24 s on 16 vCPUs (AMD EPYC).", "r²SCAN single point, 2 runs (52 atoms): 8 s (24 k-points) and 16 s (90 k-points) on 16 vCPUs (AMD EPYC).", "r²SCAN single point with band energies, 3 runs (52 atoms, 24 k-points): from 10 s (bands at 15 k-points) to 19 s (bands at 88 k-points) on 16 vCPUs (AMD EPYC), summing to 46 s.", "r²SCAN+SOC single point with band energies (52 atoms, 24 k-points, with a search for the band edges over many further k-points): 18 s on 16 vCPUs (AMD EPYC).", "Together these used 30 vCPU-minutes.", "Of these, the runs added for a study of the band edges with spin–orbit coupling (methods run: r²SCAN, r²SCAN+SOC) used 23 vCPU-minutes.", "A calculation may also rest on runs that weren't added for it."]}}